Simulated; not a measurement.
{"formula": "Ni3S2", "space_group": "R32", "property": "orbital make-up of the electronic states", "method": {"name": "r²SCAN, with Löwdin's projections of the states", "program": "our DFT code", "known_error": "In our tests on 61 crystals, our DFT code and VASP agreed within 0.05 eV on a centre and 1 point on a share nine times in ten, but another choice of orbitals often changes a share by 10 to 60% of itself, and typically moves a centre by 0.1 eV, or by 0.3 for an early metal's d and 0.7 for a metal's p."}, "notes": ["Our DFT code projects the states on free atoms' orbitals, made orthogonal by Löwdin's method, and our own script averages over energy, so counts and shares are approximate.", "A shell's centre is the mean energy of the middle 80% of its filled states, over all its element's atoms, and its marks are the means around their 10% and 90% points. Its count includes its share of the bonds, so a formally empty shell has one too.", "Energies are from the Fermi level, and states are counted down to −12 eV, or −17 for S 3p. A shell may have gaps between its marks, so its centre is a mean and needn't be a level. Weight in a distant band can pull a mark far out, and the centre too.", "Densities of states are of both spins, and are converged to about 5%, except beside narrow peaks and in dips. Those at the Fermi level are averaged over about 0.1 eV, so beside a steep edge they take in its tail.", "The rest of the states lies in shells that aren't named, such as most elements' outer s, or in no orbital, as between the atoms. Most metals' empty p shells aren't projected on, so their neighbours' counts and shares take in part of that weight."], "structure": {"cell": {"a": 5.676, "c": 7.059}, "sites": [["Ni", "9d", 0.7449, 0, 0], ["S", "6c", 0, 0, 0.2455]], "relaxed_in": "r²SCAN", "starting_structure": "a measured one from the Crystallography Open Database"}, "values": {"filled_shells": {"Ni 3d": {"electrons_per_atom": 8.8, "centre_eV": -2.17, "lower_mark_eV": -4.7, "upper_mark_eV": -1.0}, "S 3p": {"electrons_per_atom": 4.6, "centre_eV": -5.77, "lower_mark_eV": -7.6, "upper_mark_eV": -2.0}}, "states_at_the_fermi_level_per_eV_per_atom": 0.4, "mean_states_per_eV_per_atom_in_ranges_from_the_fermi_level": {"−1.5 to 0 eV": 1.04, "−0.3 to 0 eV": 0.4, "0 to 0.3 eV": 0.38, "0 to 1.5 eV": 0.53}, "shares_at_the_fermi_level_percent": {"Ni 3d": 71, "S 3p": 20, "the rest": 8}, "states_at_the_fermi_level_per_eV_per_atom_of_its_element": {"Ni 3d": 0.48, "S 3p": 0.21}}, "ground_state": {"method": "r²SCAN", "program": "our DFT code", "energy_above_hull_meV_per_atom": 0, "magnetic_order": "none"}, "notes_on_the_results": {"notes": ["Within 1.5 eV of the Fermi level the density of states, per eV and atom and averaged over about 0.1 eV, is highest (2.73) at the lower end of that range. Within 1.5 eV of the Fermi level it is lowest (0.006) at the upper end of that range."]}, "run_times": {"this_property": ["Our DFT code, r²SCAN single point with density of states (5 atoms, 9×9×9 k-mesh, 16×16×16 k-mesh for the density of states): 19 s on 4 vCPUs (AMD EPYC)."]}}